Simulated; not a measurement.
{"material": "Si₀.₅₉₃₇₅Ge₀.₄₀₆₂₅/Si₀.₄₆₈₇₅Ge₀.₅₃₁₂₅ on Si₀.₄₃₇₅Ge₀.₅₆₂₅(001)", "family": "junctions of silicon, germanium and tin", "design": {"substrate": "Si0.4375Ge0.5625", "face": "001", "first": "Si0.59375Ge0.40625", "second": "Si0.46875Ge0.53125"}, "junction": "Si₀.₅₉₃₇₅Ge₀.₄₀₆₂₅/Si₀.₄₆₈₇₅Ge₀.₅₃₁₂₅ on Si₀.₄₃₇₅Ge₀.₅₆₂₅(001)", "substrate": "Si0.4375Ge0.5625", "face": "001", "method": "VASP. Each layer is strained to the substrate's lattice and relaxed in r²SCAN+rVV10. Its band edges are HSE06's, plus the shift that spin–orbit coupling gives the valence edge in r²SCAN. A superlattice of the two, relaxed in r²SCAN, lines them up. An alloy's conduction edge is the centre of its lowest unfolded valley. Its valence edge comes from the centre of its cell's three top levels, split again by the standard three-band formula, with its parents' calculated splitting under this strain and the cell's own strength of spin–orbit coupling.", "check_against_measurements": {"summary": "Against 19 measured junctions on (001), the barrier for holes missed by 0.10 eV on average, which passed narrowly. Most were measured by only one laboratory each, 17 have pure silicon as one side, and only three differ in tin, by up to 10%. The four barriers for electrons all join silicon to alloys with at most 35% germanium, so those in germanium-rich or tin alloys are unchecked, as are junctions of germanium with its tin alloys, the (110) face and the gaps.", "properties": {"barrier for holes": {"bar": "met", "least_change_taken_as_resolved": "0.2 eV"}, "barrier for electrons": {"bar": "missed, with only four measured junctions against the six needed, though those were 0.05 eV off on average", "least_change_taken_as_resolved": "0.2 eV"}}}, "limits": "The atoms are at rest and the interfaces abrupt. Each layer is taken as coherent and uniform, whether or not it could be grown so. This method's gaps are mostly too small, by up to about 0.3 eV in cubic III–V compounds, 0.5 in cubic II–VI ones and 0.9 in ZnO, so it can close a narrow gap that is really open. Against the centre of the top levels in cells of 256 atoms, in r²SCAN without spin–orbit coupling, an alloy's valence edge was mostly within 0.04 eV, but up to 0.12 too low in alloys of very unlike anions, whose highest, partly localised level lay up to 0.18 above it. The small cell also mixes the valleys, so the conduction edge can lie 0.3 eV above the cell's lowest level, and is then uncertain by about 0.1.", "definition": "A barrier is the step in energy that a carrier meets in passing from the first layer into the second, as the mean of the superlattice's two interfaces. For electrons it is the second layer's conduction edge less the first's, and for holes the first layer's valence edge less the second's.", "barriers_eV": {"HSE06": {"electrons": 0.129, "holes": -0.049}, "HSE06 with spin–orbit coupling": {"electrons": 0.129, "holes": -0.072}}, "alignment_as_calculated": "of type II, with electrons in the first layer and holes in the second, whose edges lie 0.82 eV apart, though its smaller barrier is near enough to zero for the method's error to change the type", "first_layer": {"material": "Si0.59375Ge0.40625", "cell": "one special quasirandom structure of 32 atoms", "unstrained_a_by_Vegards_law_A": 5.521, "mean_strain_in_plane_percent": 0.62, "strain_along_growth_axis_percent": -0.72, "mean_tensile_stress_in_plane_GPa": 1.3, "mean_bond_lengths_A": {"Ge–Ge": 2.438, "Si–Ge": 2.403, "Si–Si": 2.364}, "band_gap_eV": {"HSE06": 0.921, "HSE06 with spin–orbit coupling": 0.89}, "HSE06_valleys_above_conduction_edge_eV": {"Δ": [0.15, 0.15, 0.0], "X": [0.25, 0.24, 0.13], "L": [0.61, 0.6, 0.61, 0.6], "Γ": [1.73]}, "splitting_of_top_two_valence_bands_from_its_parents_under_this_strain_eV": 0.06, "small_cells_own_highest_level_above_the_valence_edge_eV": -0.001, "structure_before_relaxing": {"cell_A": [[7.856, 0.0, 0.0], [0.0, 7.856, 0.0], [0.0, 0.0, 10.978]], "symbols": ["Ge", "Si", "Si", "Si", "Ge", "Ge", "Si", "Si", "Ge", "Si", "Si", "Si", "Si", "Si", "Si", "Ge", "Ge", "Si", "Ge", "Si", "Si", "Ge", "Ge", "Ge", "Si", "Si", "Si", "Ge", "Si", "Ge", "Ge", "Si"], "positions_A": [[0.0, 0.0, 0.686], [1.964, 0.0, 2.058], [1.964, 1.964, 3.431], [0.0, 1.964, 4.803], [0.0, 0.0, 6.175], [1.964, 0.0, 7.548], [1.964, 1.964, 8.92], [0.0, 1.964, 10.292], [0.0, 3.928, 0.686], [1.964, 3.928, 2.058], [1.964, 5.892, 3.431], [0.0, 5.892, 4.803], [0.0, 3.928, 6.175], [1.964, 3.928, 7.548], [1.964, 5.892, 8.92], [0.0, 5.892, 10.292], [3.928, 0.0, 0.686], [5.892, 0.0, 2.058], [5.892, 1.964, 3.431], [3.928, 1.964, 4.803], [3.928, 0.0, 6.175], [5.892, 0.0, 7.548], [5.892, 1.964, 8.92], [3.928, 1.964, 10.292], [3.928, 3.928, 0.686], [5.892, 3.928, 2.058], [5.892, 5.892, 3.431], [3.928, 5.892, 4.803], [3.928, 3.928, 6.175], [5.892, 3.928, 7.548], [5.892, 5.892, 8.92], [3.928, 5.892, 10.292]]}, "structure_after_relaxing": {"cell_A": [[7.856, 0.0, 0.0], [0.0, 7.856, 0.0], [0.0, 0.0, 10.962]], "symbols": ["Ge", "Si", "Si", "Si", "Ge", "Ge", "Si", "Si", "Ge", "Si", "Si", "Si", "Si", "Si", "Si", "Ge", "Ge", "Si", "Ge", "Si", "Si", "Ge", "Ge", "Ge", "Si", "Si", "Si", "Ge", "Si", "Ge", "Ge", "Si"], "positions_A": [[0.015, 0.026, 0.711], [1.96, 0.003, 2.111], [1.974, 1.972, 3.431], [0.032, 1.996, 4.779], [0.014, -0.007, 6.112], [1.991, 0.0, 7.557], [1.944, 1.996, 8.903], [0.03, 1.969, 10.273], [0.011, 3.903, 0.716], [1.988, 3.926, 2.086], [1.943, 5.885, 3.41], [0.009, 5.859, 4.758], [0.038, 3.934, 6.134], [1.962, 3.927, 7.527], [1.996, 5.859, 8.896], [0.033, 5.888, 10.265], [3.913, -0.031, 0.718], [5.896, -0.02, 2.08], [5.88, 1.976, 3.438], [3.894, 1.968, 4.808], [3.914, 0.025, 6.137], [5.866, 0.004, 7.504], [5.915, 1.973, 8.924], [3.898, 1.998, 10.301], [3.916, 3.957, 0.723], [5.868, 3.95, 2.055], [5.913, 5.882, 3.415], [3.92, 5.888, 4.785], [3.892, 3.903, 6.156], [5.896, 3.923, 7.473], [5.857, 5.882, 8.916], [3.894, 5.858, 10.294]]}}, "second_layer": {"material": "Si0.46875Ge0.53125", "cell": "one special quasirandom structure of 32 atoms", "unstrained_a_by_Vegards_law_A": 5.548, "mean_strain_in_plane_percent": 0.13, "strain_along_growth_axis_percent": -0.33, "mean_tensile_stress_in_plane_GPa": 0.5, "mean_bond_lengths_A": {"Ge–Ge": 2.441, "Si–Ge": 2.398, "Si–Si": 2.362}, "band_gap_eV": {"HSE06": 1.002, "HSE06 with spin–orbit coupling": 0.947}, "HSE06_valleys_above_conduction_edge_eV": {"Δ": [0.07, 0.07, 0.0], "X": [0.2, 0.19, 0.11], "L": [0.41, 0.41, 0.41, 0.43], "Γ": [1.38]}, "splitting_of_top_two_valence_bands_from_its_parents_under_this_strain_eV": 0.011, "small_cells_own_highest_level_above_the_valence_edge_eV": -0.003, "structure_before_relaxing": {"cell_A": [[7.856, 0.0, 0.0], [0.0, 7.856, 0.0], [0.0, 0.0, 11.083]], "symbols": ["Ge", "Ge", "Ge", "Ge", "Si", "Si", "Si", "Ge", "Ge", "Si", "Ge", "Ge", "Si", "Ge", "Ge", "Ge", "Ge", "Si", "Si", "Si", "Si", "Ge", "Si", "Si", "Ge", "Ge", "Ge", "Si", "Si", "Si", "Ge", "Si"], "positions_A": [[0.0, 0.0, 0.693], [1.964, 0.0, 2.078], [1.964, 1.964, 3.463], [0.0, 1.964, 4.849], [0.0, 0.0, 6.234], [1.964, 0.0, 7.619], [1.964, 1.964, 9.005], [0.0, 1.964, 10.39], [0.0, 3.928, 0.693], [1.964, 3.928, 2.078], [1.964, 5.892, 3.463], [0.0, 5.892, 4.849], [0.0, 3.928, 6.234], [1.964, 3.928, 7.619], [1.964, 5.892, 9.005], [0.0, 5.892, 10.39], [3.928, 0.0, 0.693], [5.892, 0.0, 2.078], [5.892, 1.964, 3.463], [3.928, 1.964, 4.849], [3.928, 0.0, 6.234], [5.892, 0.0, 7.619], [5.892, 1.964, 9.005], [3.928, 1.964, 10.39], [3.928, 3.928, 0.693], [5.892, 3.928, 2.078], [5.892, 5.892, 3.463], [3.928, 5.892, 4.849], [3.928, 3.928, 6.234], [5.892, 3.928, 7.619], [5.892, 5.892, 9.005], [3.928, 5.892, 10.39]]}, "structure_after_relaxing": {"cell_A": [[7.856, 0.0, 0.0], [0.0, 7.856, 0.0], [0.0, 0.0, 11.06]], "symbols": ["Ge", "Ge", "Ge", "Ge", "Si", "Si", "Si", "Ge", "Ge", "Si", "Ge", "Ge", "Si", "Ge", "Ge", "Ge", "Ge", "Si", "Si", "Si", "Si", "Ge", "Si", "Si", "Ge", "Ge", "Ge", "Si", "Si", "Si", "Ge", "Si"], "positions_A": [[-0.035, 0.014, 0.715], [1.981, 0.004, 2.079], [1.995, 1.994, 3.478], [-0.027, 1.963, 4.859], [0.024, 0.012, 6.253], [1.98, 0.031, 7.577], [1.994, 1.936, 8.963], [0.0, 1.964, 10.313], [0.026, 3.915, 0.715], [1.981, 3.923, 2.079], [1.995, 5.861, 3.479], [-0.0, 5.892, 4.895], [-0.032, 3.915, 6.253], [1.979, 3.897, 7.576], [1.995, 5.922, 8.964], [-0.004, 5.892, 10.366], [3.963, 0.012, 0.656], [5.874, 0.03, 2.1], [5.861, 1.935, 3.478], [3.953, 1.963, 4.858], [3.904, 0.011, 6.2], [5.878, 0.026, 7.583], [5.862, 1.992, 8.964], [3.928, 1.965, 10.315], [3.901, 3.917, 0.656], [5.875, 3.899, 2.101], [5.862, 5.923, 3.479], [3.929, 5.891, 4.89], [3.961, 3.916, 6.2], [5.877, 3.901, 7.583], [5.861, 5.861, 8.965], [3.932, 5.893, 10.363]]}}, "superlattice_before_relaxing": {"cell_A": [[7.856, 0.0, 0.0], [0.0, 7.856, 0.0], [0.0, 0.0, 33.033]], "symbols": ["Ge", "Si", "Si", "Si", "Ge", "Ge", "Si", "Si", "Ge", "Si", "Si", "Si", "Si", "Si", "Si", "Ge", "Ge", "Si", "Ge", "Si", "Si", "Ge", "Ge", "Ge", "Si", "Si", "Si", "Ge", "Si", "Ge", "Ge", "Si", "Ge", "Si", "Si", "Si", "Ge", "Si", "Si", "Si", "Ge", "Si", "Ge", "Si", "Si", "Si", "Si", "Ge", "Ge", "Ge", "Ge", "Ge", "Si", "Si", "Si", "Ge", "Ge", "Si", "Ge", "Ge", "Si", "Ge", "Ge", "Ge", "Ge", "Si", "Si", "Si", "Si", "Ge", "Si", "Si", "Ge", "Ge", "Ge", "Si", "Si", "Si", "Ge", "Si", "Ge", "Ge", "Ge", "Ge", "Ge", "Si", "Ge", "Ge", "Ge", "Si", "Si", "Si", "Ge", "Ge", "Ge", "Si"], "positions_A": [[0.015, 0.026, 0.711], [1.96, 0.003, 2.111], [1.974, 1.972, 3.431], [0.032, 1.996, 4.779], [0.014, 7.848, 6.112], [1.991, 0.0, 7.557], [1.944, 1.996, 8.903], [0.03, 1.969, 10.273], [0.011, 3.903, 0.716], [1.988, 3.926, 2.086], [1.943, 5.885, 3.41], [0.009, 5.859, 4.758], [0.038, 3.934, 6.134], [1.962, 3.927, 7.527], [1.996, 5.859, 8.896], [0.033, 5.888, 10.265], [3.913, 7.825, 0.718], [5.896, 7.836, 2.08], [5.88, 1.976, 3.438], [3.894, 1.968, 4.808], [3.914, 0.025, 6.137], [5.866, 0.004, 7.504], [5.915, 1.973, 8.924], [3.898, 1.998, 10.301], [3.916, 3.957, 0.723], [5.868, 3.95, 2.055], [5.913, 5.882, 3.415], [3.92, 5.888, 4.785], [3.892, 3.903, 6.156], [5.896, 3.923, 7.473], [5.857, 5.882, 8.916], [3.894, 5.858, 10.294], [0.015, 0.026, 11.673], [1.96, 0.003, 13.074], [1.974, 1.972, 14.393], [0.032, 1.996, 15.741], [0.011, 3.903, 11.679], [1.988, 3.926, 13.048], [1.943, 5.885, 14.372], [0.009, 5.859, 15.72], [3.913, 7.825, 11.68], [5.896, 7.836, 13.042], [5.88, 1.976, 14.4], [3.894, 1.968, 15.77], [3.916, 3.957, 11.685], [5.868, 3.95, 13.017], [5.913, 5.882, 14.377], [3.92, 5.888, 15.747], [7.821, 0.014, 17.159], [1.981, 0.004, 18.522], [1.995, 1.994, 19.921], [7.829, 1.963, 21.302], [0.024, 0.012, 22.697], [1.98, 0.031, 24.02], [1.994, 1.936, 25.407], [0.0, 1.964, 26.757], [0.026, 3.915, 17.159], [1.981, 3.923, 18.522], [1.995, 5.861, 19.923], [7.856, 5.892, 21.339], [7.824, 3.915, 22.697], [1.979, 3.897, 24.02], [1.995, 5.922, 25.408], [7.852, 5.892, 26.809], [3.963, 0.012, 17.099], [5.874, 0.03, 18.543], [5.861, 1.935, 19.921], [3.953, 1.963, 21.301], [3.904, 0.011, 22.643], [5.878, 0.026, 24.026], [5.862, 1.992, 25.407], [3.928, 1.965, 26.758], [3.901, 3.917, 17.099], [5.875, 3.899, 18.544], [5.862, 5.923, 19.922], [3.929, 5.891, 21.334], [3.961, 3.916, 22.643], [5.877, 3.901, 24.026], [5.861, 5.861, 25.408], [3.932, 5.893, 26.807], [7.821, 0.014, 28.219], [1.981, 0.004, 29.582], [1.995, 1.994, 30.981], [7.829, 1.963, 32.362], [0.026, 3.915, 28.219], [1.981, 3.923, 29.582], [1.995, 5.861, 30.983], [7.856, 5.892, 32.399], [3.963, 0.012, 28.159], [5.874, 0.03, 29.603], [5.861, 1.935, 30.981], [3.953, 1.963, 32.361], [3.901, 3.917, 28.159], [5.875, 3.899, 29.604], [5.862, 5.923, 30.982], [3.929, 5.891, 32.393]]}, "superlattice_after_relaxing": {"cell_A": [[7.856, 0.0, 0.0], [0.0, 7.856, 0.0], [0.0, 0.0, 33.033]], "symbols": ["Ge", "Si", "Si", "Si", "Ge", "Ge", "Si", "Si", "Ge", "Si", "Si", "Si", "Si", "Si", "Si", "Ge", "Ge", "Si", "Ge", "Si", "Si", "Ge", "Ge", "Ge", "Si", "Si", "Si", "Ge", "Si", "Ge", "Ge", "Si", "Ge", "Si", "Si", "Si", "Ge", "Si", "Si", "Si", "Ge", "Si", "Ge", "Si", "Si", "Si", "Si", "Ge", "Ge", "Ge", "Ge", "Ge", "Si", "Si", "Si", "Ge", "Ge", "Si", "Ge", "Ge", "Si", "Ge", "Ge", "Ge", "Ge", "Si", "Si", "Si", "Si", "Ge", "Si", "Si", "Ge", "Ge", "Ge", "Si", "Si", "Si", "Ge", "Si", "Ge", "Ge", "Ge", "Ge", "Ge", "Si", "Ge", "Ge", "Ge", "Si", "Si", "Si", "Ge", "Ge", "Ge", "Si"], "positions_A": [[0.002, 0.005, 0.749], [1.969, 0.008, 2.112], [1.975, 1.974, 3.433], [0.036, 1.997, 4.785], [0.018, 7.845, 6.112], [1.991, -0.0, 7.561], [1.944, 1.997, 8.905], [0.033, 1.97, 10.274], [-0.009, 3.921, 0.742], [1.998, 3.919, 2.07], [1.954, 5.881, 3.4], [0.015, 5.856, 4.752], [0.041, 3.936, 6.135], [1.961, 3.927, 7.531], [1.996, 5.858, 8.898], [0.035, 5.887, 10.265], [3.928, 7.853, 0.72], [5.889, 7.834, 2.111], [5.88, 1.976, 3.457], [3.89, 1.969, 4.815], [3.91, 0.026, 6.142], [5.866, 0.004, 7.504], [5.916, 1.974, 8.926], [3.895, 2.001, 10.307], [3.937, 3.928, 0.703], [5.858, 3.95, 2.08], [5.902, 5.879, 3.435], [3.913, 5.886, 4.799], [3.889, 3.902, 6.164], [5.897, 3.924, 7.476], [5.856, 5.881, 8.919], [3.891, 5.856, 10.299], [0.018, 0.027, 11.669], [1.958, 0.002, 13.075], [1.97, 1.963, 14.404], [0.02, 1.969, 15.742], [0.016, 3.903, 11.679], [1.981, 3.929, 13.069], [1.934, 5.896, 14.392], [-0.009, 5.889, 15.736], [3.91, 7.824, 11.68], [5.898, 7.837, 13.028], [5.884, 1.973, 14.385], [3.906, 1.964, 15.75], [3.911, 3.958, 11.698], [5.875, 3.951, 13.012], [5.924, 5.887, 14.36], [3.939, 5.895, 15.72], [7.827, 0.002, 17.118], [1.963, -0.005, 18.53], [1.982, 1.996, 19.916], [7.83, 1.963, 21.312], [0.025, 0.012, 22.701], [1.981, 0.031, 24.016], [1.994, 1.935, 25.399], [-0.0, 1.963, 26.752], [0.021, 3.928, 17.126], [1.965, 3.932, 18.521], [1.987, 5.859, 19.933], [7.853, 5.892, 21.35], [7.824, 3.915, 22.701], [1.981, 3.898, 24.016], [1.994, 5.924, 25.403], [7.852, 5.894, 26.809], [3.956, 0.024, 17.138], [5.892, 0.029, 18.538], [5.874, 1.933, 19.92], [3.952, 1.963, 21.288], [3.904, 0.012, 22.636], [5.876, 0.027, 24.022], [5.862, 1.992, 25.401], [3.928, 1.964, 26.747], [3.906, 3.907, 17.135], [5.89, 3.901, 18.551], [5.87, 5.926, 19.924], [3.931, 5.892, 21.328], [3.962, 3.915, 22.636], [5.876, 3.9, 24.023], [5.861, 5.861, 25.404], [3.931, 5.893, 26.799], [7.818, 0.018, 28.223], [1.989, 0.009, 29.573], [2.007, 1.991, 30.987], [7.826, 1.962, 32.337], [0.028, 3.911, 28.215], [1.985, 3.918, 29.578], [2.004, 5.863, 30.966], [7.86, 5.892, 32.357], [3.965, 0.014, 28.147], [5.864, 0.032, 29.607], [5.85, 1.944, 30.982], [3.957, 1.984, 32.385], [3.898, 3.915, 28.147], [5.87, 3.896, 29.591], [5.853, 5.914, 30.973], [3.926, 5.869, 32.388]]}, "run_times": ["r²SCAN+rVV10 relaxation of a strained layer in VASP, 2 runs (32 atoms): 979 to 1,238 s each on 16 vCPUs (AMD EPYC).", "r²SCAN and HSE06 levels of a strained layer in VASP, 2 runs (32 atoms): 2,068 to 2,638 s each on 16 vCPUs (AMD EPYC).", "r²SCAN levels of a strained layer, without and with spin–orbit coupling, in VASP, 2 runs (32 atoms): 545 to 672 s each on 16 vCPUs (AMD EPYC).", "r²SCAN relaxation of the superlattice in VASP (96 atoms): 460 s on 60 vCPUs (AMD EPYC)."]}